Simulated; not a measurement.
{"formula": "C13H12Br2N4OPb", "space_group": "P-1", "property": "one free layer's structure and bands, and the energy to peel it off the crystal", "method": {"name": "r²SCAN+rVV10, with HSE06 for the gap that is marked so", "program": "dft", "known_error": "In our tests its exfoliation energies lay within the wide scatter of measurements for three crystals and 35% under the one measurement for a fourth, the gaps of 11 monolayers were on average a fifth narrower than tunnelling spectra give on a substrate (which itself narrows them), and the ionisation energies of three dichalcogenides were within 0.15 eV of the usual values on a substrate, so that with the narrow gaps their affinities came out 0.4 to 0.6 eV too large, while wide-gap BN's ionisation energy was 1.5 eV too small. Those tests were all without HSE06."}, "notes": ["Here k is in the reciprocal vectors of the layer's cell.", "The layer's other figures leave out spin–orbit coupling.", "The shortest contact between the crystal's layers is H–H.", "The layer was relaxed with about 14 Å of vacuum between its images, keeping its symmetry, and wasn't tested for distortions or unstable vibrations. Its cell is converged to about 0.3% by its stress, with any steps made between relaxations in fixed cells.", "The space group and the ground state are the bulk crystal's, as are the sizes of the errors in the later notes, though their warnings about the method hold for the layer too.", "The remaining notes are on the crystal's structure and ground state.", "The gap in r²SCAN+rVV10 is typically 20 to 30% too narrow, by our tests."], "caution": "Some of these results are doubtful; see the notes after them.", "values": {"exfoliation_energy_meV_per_Å2": 19.5, "exfoliation_energy_meV_per_atom": 27, "exfoliation_energy_without_relaxing_the_layer_meV_per_Å2": 24.7, "layer_band_gap_eV": 2.11, "layer_gap_is_direct": null, "layer_least_direct_gap_eV": 2.12, "layer_least_direct_gap_at": "k = (0.5, −0.5)", "layer_band_gap_hse06_eV": 2.83, "layer_band_gap_with_spin_orbit_eV": 2.08, "layer_ionisation_energy_eV": 5.53, "layer_electron_affinity_eV": 3.42, "layer_magnetic_order": "none", "layer_thickness_between_outermost_nuclei_Å": 10.36, "layer_strain_when_freed_percent": {"least": -6.8, "greatest": 5.6}, "layer_spacing_in_the_crystal_Å": 8.17, "shortest_contact_between_layers_Å": 2.42}, "structure": {"free_layer": {"layer_group_in_its_standard_setting": "p-1", "cell": {"a": 9.053, "b": 10.243, "gamma": 104.01}, "columns": ["element", "x", "y", "height_Å"], "atoms": [["Pb", 0.844, 0.847, -1.052], ["Pb", 0.156, 0.153, 1.052], ["C", 0.6262, 0.1214, -4.102], ["C", 0.7111, 0.0416, -3.498], ["C", 0.5435, 0.1883, -3.303], ["C", 0.3628, 0.5856, -2.337], ["C", 0.8947, 0.3987, -2.033], ["C", 0.5494, 0.1746, -1.918], ["C", 0.9707, 0.3094, -1.476], ["C", 0.6356, 0.0904, -1.402], ["C", 0.8027, 0.4542, -1.219], ["C", 0.3083, 0.5214, -1.027], ["C", 0.4688, 0.2417, -0.946], ["C", 0.1313, 0.6708, -0.601], ["C", 0.213, 0.5805, -0.135], ["C", 0.787, 0.4195, 0.135], ["C", 0.8688, 0.3292, 0.601], ["C", 0.5312, 0.7583, 0.946], ["C", 0.6917, 0.4786, 1.027], ["C", 0.1973, 0.5457, 1.219], ["C", 0.3644, 0.9096, 1.402], ["C", 0.0293, 0.6906, 1.476], ["C", 0.4506, 0.8254, 1.918], ["C", 0.1053, 0.6013, 2.033], ["C", 0.6372, 0.4144, 2.337], ["C", 0.4565, 0.8117, 3.303], ["C", 0.2889, 0.9584, 3.498], ["C", 0.3738, 0.8786, 4.102], ["O", 0.5534, 0.7983, -0.213], ["O", 0.4466, 0.2017, 0.213], ["N", 0.7146, 0.026, -2.173], ["N", 0.4236, 0.3517, -1.401], ["N", 0.3389, 0.4116, -0.599], ["N", 0.9585, 0.2765, -0.181], ["N", 0.0415, 0.7235, 0.181], ["N", 0.6611, 0.5884, 0.599], ["N", 0.5764, 0.6483, 1.401], ["N", 0.2854, 0.974, 2.173], ["H", 0.6237, 0.129, -5.18], ["H", 0.7762, 0.9857, -4.08], ["H", 0.4727, 0.2473, -3.763], ["H", 0.3068, 0.5242, -3.176], ["H", 0.9067, 0.4252, -3.083], ["H", 0.486, 0.5988, -2.447], ["H", 0.342, 0.6852, -2.43], ["H", 0.4597, 0.3918, -2.304], ["H", 0.0427, 0.2607, -2.067], ["H", 0.1351, 0.7012, -1.643], ["H", 0.7431, 0.5247, -1.634], ["H", 0.641, 0.0757, -0.33], ["H", 0.359, 0.9243, 0.33], ["H", 0.2569, 0.4753, 1.634], ["H", 0.8649, 0.2988, 1.643], ["H", 0.9573, 0.7392, 2.067], ["H", 0.5403, 0.6082, 2.304], ["H", 0.658, 0.3148, 2.43], ["H", 0.514, 0.4012, 2.447], ["H", 0.0933, 0.5748, 3.083], ["H", 0.6932, 0.4758, 3.176], ["H", 0.5273, 0.7527, 3.763], ["H", 0.2238, 0.0143, 4.08], ["H", 0.3763, 0.871, 5.18], ["Br", 0.7893, 0.7084, -3.555], ["Br", 0.1381, 0.0169, -1.876], ["Br", 0.8619, 0.9831, 1.876], ["Br", 0.2107, 0.2916, 3.555]], "relaxed_in": "r²SCAN+rVV10"}, "bulk_crystal": {"cell": {"a": 8.211, "b": 8.58, "c": 10.857, "alpha": 101.19, "beta": 92, "gamma": 95.13}, "sites": [["Pb", "2i", 0.1199, 0.1652, 0.1659], ["C", "2i", 0.0111, 0.7827, 0.4332], ["C", "2i", 0.0656, 0.8576, 0.3368], ["C", "2i", 0.122, 0.6959, 0.4984], ["C", "2i", 0.1241, 0.5343, 0.7696], ["C", "2i", 0.1509, 0.2031, 0.5341], ["C", "2i", 0.1762, 0.3791, 0.9306], ["C", "2i", 0.1838, 0.0482, 0.6922], ["C", "2i", 0.2401, 0.4517, 0.8361], ["C", "2i", 0.2492, 0.1183, 0.5975], ["C", "2i", 0.2724, 0.643, 0.4354], ["C", "2i", 0.4024, 0.4324, 0.8071], ["C", "2i", 0.4172, 0.2726, 0.9639], ["C", "2i", 0.4917, 0.3415, 0.8719], ["O", "2i", 0.0204, 0.4631, 0.2025], ["N", "2i", 0.0287, 0.0596, 0.7235], ["N", "2i", 0.0779, 0.6711, 0.6067], ["N", "2i", 0.182, 0.5967, 0.672], ["N", "2i", 0.2625, 0.2927, 0.9932], ["H", "2i", 0.05, 0.3889, 0.9543], ["H", "2i", 0.1909, 0.8544, 0.308], ["H", "2i", 0.1997, 0.2589, 0.4601], ["H", "2i", 0.2433, 0.6034, 0.3349], ["H", "2i", 0.257, 0.9813, 0.7446], ["H", "2i", 0.3054, 0.6214, 0.6657], ["H", "2i", 0.3181, 0.5442, 0.4715], ["H", "2i", 0.371, 0.7405, 0.4505], ["H", "2i", 0.3749, 0.1053, 0.5734], ["H", "2i", 0.382, 0.6767, 0.1469], ["H", "2i", 0.4601, 0.4872, 0.7355], ["H", "2i", 0.4828, 0.1998, 0.0161], ["Br", "2i", 0.195, 0.8747, 0.9956], ["Br", "2i", 0.4505, 0.1865, 0.2972]], "relaxed_in": "r²SCAN+rVV10", "starting_structure": "a measured one from the Crystallography Open Database"}}, "ground_state": {"method": "r²SCAN+rVV10", "program": "dft", "energy_above_hull_meV_per_atom": 219, "magnetic_order": "none"}, "notes_on_the_results": {"notes": ["The layer changes its shape when it's freed, with atoms moving by up to 1.0 Å.", "The layer's gap comes out indirect, with its valence top at k = (0.5, −0.5) and its conduction bottom at k = (0.5, 0), but by under 0.1 eV, too little for the method to settle.", "In HSE06, by the DFT code, at the same positions and without spin–orbit coupling, the layer's gap is 2.83 eV, direct or nearly so. The crystal's gap in HSE06 is 3.06 eV.", "In the DFT code's r²SCAN+rVV10, the layer's gap is 2.08 eV with spin–orbit coupling and 2.11 eV without."]}, "run_times": {"this_property": ["r²SCAN+rVV10 single point, 9 runs (66 atoms): from 16 s (6 k-points, cell with vacuum) to 22 s (36 k-points) on 16 vCPUs (AMD EPYC), summing to 2.9 min.", "r²SCAN+rVV10 relaxation in a fixed cell, 9 runs (66 atoms): from 54 s (36 k-points, 12 steps) to 2.1 min (9 k-points, cell with vacuum, 26 steps) on 16 vCPUs (AMD EPYC), summing to 15 min.", "r²SCAN+rVV10 single point with band energies, 4 runs (66 atoms, cell with vacuum): from 61 s (6 k-points, bands at 48 k-points) to 1.9 min (9 k-points, bands at 48 k-points) on 16 vCPUs (AMD EPYC), summing to 6.2 min.", "HSE06 single point with band energies, 2 runs (66 atoms): 33 s (12 k-points, bands at 2 k-points) and 48 s (4 k-points, bands at 3 k-points, cell with vacuum) on 32 vCPUs (AMD EPYC).", "r²SCAN+rVV10+SOC single point with band energies (66 atoms, 6 k-points, bands at 14 k-points, cell with vacuum): 86 s on 16 vCPUs (AMD EPYC).", "Together these used 7.6 vCPU-hours."]}}